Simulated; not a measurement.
{"formula": "Li2Mg2Si4O11", "space_group": "P-1", "property": "lattice thermal conductivity", "of": {"temperature_K": 300}, "method": {"name": "the phonons' Boltzmann equation with three-phonon, four-phonon and isotope scattering, and wave-like tunnelling between branches, on forces from r²SCAN", "program": "The DFT code, phono3py 4.13 and FourPhonon 1.3, with our own scripts for the force constants", "known_error": "In our test of r²SCAN near 300 K on 7 crystals with such strongly damped phonons, it was typically a factor of 1.4 from the measured value, and mostly too low."}, "notes": ["The crystal is taken as perfectly ordered, and any mixing of its elements on one kind of site, as in a solid solution, would usually lower the conductivity, and greatly if their masses differ widely.", "The conductivity is a mean over directions, for the perfect lattice as it is at 0 K, whether or not that survives to this temperature.", "The force constants were fitted to the forces in 142 randomly displaced supercells, with Born charges found by perturbation theory with r²SCAN.", "The strongest bonds set the cubic forces' share, which says little of a loosely held atom.", "The carriers' medians are weighted by the heat that each mode carries, and that of the free path needn't be the product of the other two. These medians follow whichever modes still carry the heat, so more scattering can raise them.", "Branches are counted from the lowest at each wavevector.", "The phonons' mesh has 125 wavevectors, and a listed mode's share of the heat is that of all its equivalent wavevectors together. The modes nearest Γ also stand for the longer waves that the mesh misses, so their shares, and those of the lowest frequencies, depend on the mesh. The four-phonon rates are sampled at random, so the lifetime and share of a mode that is scattered mostly that way can be far off.", "Tunnelling between branches is in the conductivity, and is left out of the shares of the heat and of the medians.", "An element's sites are numbered in the order in which the structure lists them.", "Wavevectors q are in the reciprocal axes of the conventional cell.", "The remaining notes are on the crystal's structure and ground state.", "The gap in r²SCAN is typically 20 to 30% too narrow, by our tests."], "caution": "Some of these results are doubtful; see the notes after them.", "values": {"conductivity_W_per_m_K": 2.3, "conductivity_by_axis_W_per_m_K": null, "principal_conductivities_W_per_m_K": null, "isotopically_pure_conductivity_W_per_m_K": 2.3, "conductivity_in_100_nm_grains_W_per_m_K": 1.9, "frequency_below_which_heat_is_carried_in_100_nm_grains_cm-1": {"50%": 68, "90%": 425}, "percent_of_heat_by_the_lowest_three_branches_in_100_nm_grains": 69, "lattice_thermal_diffusivity_mm2_per_s": 0.9, "isochoric_heat_capacity_MJ_per_m3_K": 2.52, "heat_carriers": {"median_free_path_nm": 23, "median_speed_km_per_s": 4.1, "median_lifetime_ps": 5.0, "percent_of_heat_capacity_that_carries_half_the_heat": 0.23}, "frequency_below_which_heat_is_carried_cm-1": {"50%": 55, "90%": 318}, "percent_of_heat_by_frequency_cm-1": {"0 to 100": 78, "100 to 200": 8, "200 to 300": 3, "300 to 400": 3, "400 to 500": 3, "500 to 600": 2, "over 600": 3}, "percent_of_heat_by_branch": {"1": 22, "2": 45, "3": 11, "4": 1, "5": 2, "6": 1, "7 to 114": 18}, "modes_that_carry_the_most_heat": [{"branch": 2, "at": "q = (0, 0, 1/5)", "equivalent_wavevectors": 2, "frequency_cm-1": 38, "speed_km_per_s": 4.9, "lifetime_ps": 37, "percent_of_heat": 16.2}, {"branch": 1, "at": "q = (0, 0, 1/5)", "equivalent_wavevectors": 2, "frequency_cm-1": 33, "speed_km_per_s": 4.1, "lifetime_ps": 25, "percent_of_heat": 7.7}, {"branch": 2, "at": "q = (0, 1/5, 0)", "equivalent_wavevectors": 2, "frequency_cm-1": 38, "speed_km_per_s": 3.8, "lifetime_ps": 17, "percent_of_heat": 5.5}, {"branch": 2, "at": "q = (1/5, 0, 0)", "equivalent_wavevectors": 2, "frequency_cm-1": 52, "speed_km_per_s": 4.9, "lifetime_ps": 8.1, "percent_of_heat": 4.5}, {"branch": 3, "at": "q = (0, 1/5, 0)", "equivalent_wavevectors": 2, "frequency_cm-1": 64, "speed_km_per_s": 6.0, "lifetime_ps": 4.2, "percent_of_heat": 3.3}, {"branch": 1, "at": "q = (1/5, −1/5, 0)", "equivalent_wavevectors": 2, "frequency_cm-1": 50, "speed_km_per_s": 4.5, "lifetime_ps": 6.9, "percent_of_heat": 3.3}, {"branch": 3, "at": "q = (0, 0, 1/5)", "equivalent_wavevectors": 2, "frequency_cm-1": 66, "speed_km_per_s": 7.6, "lifetime_ps": 3.1, "percent_of_heat": 3.2}, {"branch": 2, "at": "q = (1/5, −1/5, 0)", "equivalent_wavevectors": 2, "frequency_cm-1": 54, "speed_km_per_s": 4.6, "lifetime_ps": 6.0, "percent_of_heat": 3.0}], "heat_capacity_weighted_anharmonic_linewidth_percent_of_frequency": 7.8, "that_linewidth_without_four_phonon_scattering_percent": 4.9, "cubic_forces_at_classical_thermal_displacements_percent_of_harmonic": 13, "four_phonon_percent_of_heat_carrying_phonons_scattering": 18, "tunnelling_percent_of_conductivity": 41}, "structure": {"cell": {"a": 6.881, "b": 7.4, "c": 8.646, "alpha": 99.35, "beta": 101.11, "gamma": 104.73}, "sites": [["Li", "2i", 0.1077, 0.2912, 0.1949], ["Li", "2i", 0.3626, 0.749, 0.8452], ["Mg", "2i", 0.1304, 0.8814, 0.6011], ["Mg", "2i", 0.382, 0.1194, 0.3906], ["Si", "2i", 0.0202, 0.7243, 0.2251], ["Si", "2i", 0.2608, 0.1071, 0.9691], ["Si", "2i", 0.2676, 0.4754, 0.5934], ["Si", "2i", 0.4586, 0.7245, 0.2327], ["O", "2i", 0.0838, 0.9108, 0.3697], ["O", "2i", 0.1006, 0.2381, 0.9425], ["O", "2i", 0.1196, 0.4606, 0.7248], ["O", "2i", 0.1747, 0.3051, 0.4345], ["O", "2i", 0.1779, 0.9046, 0.8417], ["O", "2i", 0.2086, 0.6511, 0.181], ["O", "2i", 0.3188, 0.1149, 0.1569], ["O", "2i", 0.3164, 0.6954, 0.581], ["O", "2i", 0.4364, 0.0845, 0.627], ["O", "2i", 0.4757, 0.2408, 0.9342], ["O", "2i", 0.4806, 0.4537, 0.7043]], "relaxed_in": "r²SCAN", "starting_structure": "a calculated one from the Materials Project"}, "ground_state": {"method": "r²SCAN", "program": "dft", "energy_above_hull_meV_per_atom": 13, "magnetic_order": "none"}, "notes_on_the_results": {"notes": ["The direction of the lowest principal value lies 3° from the normal to a and c.", "The values by direction aren't settled, since the mesh of phonons is too coarse for them.", "The conductivity would be 16% higher without four-phonon scattering, and unchanged in the relaxation-time approximation.", "Our own correction for the longest sound waves, which phono3py's mesh samples poorly, gives 14% of the conductivity.", "The grains' walls are taken to scatter every phonon. The conductivity in grains includes 0.93 W/(m K) of tunnelling, which was calculated again with the walls' scattering added to the modes' widths.", "Tunnelling isn't calculated again for the mean values without four-phonon scattering and with one isotope of each element, but is held at 0.93 W/(m K).", "By the fitted force constants, the lowest optical mode at Γ is 89 cm⁻¹, with 77% of its kinetic energy on O (25% on O11 and 15% on O10) and 16% on Si; and the lowest mode of the waves that double the cell, at q = (0, 1/2, 0), is 50 cm⁻¹, moving the atoms mostly along a, with 47% of its kinetic energy on O, 28% on Si and 15% on Li. A mode can be low because its atoms are heavy, so these shares needn't show which atom is held most loosely.", "At 300 K its phonons are strongly damped. Heat then also shifts their frequencies, which is left out, and can change the value by a third or more.", "The widths and the four-phonon share may be too high, and the conductivity too low, since the crystal has stiff bonds, with phonons up to 1171 cm⁻¹, and where such bonds swing, as in a molecular ion, this method can overstate four-phonon scattering.", "A separate calculation of its harmonic spectrum, by frozen waves, found no imaginary mode at its own wavevectors."]}, "run_times": {"this_property": ["Drawing of randomly displaced supercells: 10 s on 4 vCPUs (Intel Xeon).", "r²SCAN single point, 146 runs: from 7 s (114 atoms, 4 k-points) to 93 s (190 atoms, 6 k-points) on 16 vCPUs, summing to 56 min.", "r²SCAN DFPT permittivity and Born charges with their ground state (38 atoms, 30 k-points, further k-points of its own for the field's response): 51 s on 16 vCPUs (Intel Xeon).", "phono3py and FourPhonon, phonon Boltzmann transport with three-phonon scattering and randomly sampled four-phonon processes, after a fit of force constants to given forces (38 atoms, 125 three-phonon q-points): 41 min on 32 vCPUs (AMD EPYC).", "Together these used 37 vCPU-hours."]}}